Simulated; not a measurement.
{"formula": "Hf3CoAl3Si2", "space_group": "P-62m", "property": "electric field gradients and quadrupole couplings", "method": {"name": "r²SCAN", "program": "dft", "known_error": "In our tests on 74 crystals, none a known magnet or with a U, 83 quadrupole couplings lay typically 10% from the measured ones, but small ones can be far off, and in four salts with nearly degenerate d orbitals Fe's Mössbauer splittings were mostly 1.6 to 3 times too large."}, "notes": ["The gradients are for atoms at rest. Vzz is the tensor's principal value of largest size. A coupling is the size of eQVzz/h, for the isotope's tabulated quadrupole moment Q (Stone, IAEA, INDC(NDS)-0833, 2021).", "Spin–orbit coupling is left out, which can move the gradients at and beside Hf. In our tests it moved some heavy elements' by next to nothing, and Bi's in Bi₂Se₃ by over half.", "The gradients are those of the magnetic state, whose order, uneven filling of the orbitals or slight distortion can give a site a gradient or an asymmetry that the structure's symmetry forbids. Where it makes a site's atoms differ, the largest is given. An NQR line leaves out the hyperfine field of that order, which would split it.", "The remaining notes are on the crystal's structure and ground state.", "r²SCAN puts the magnetic metals Cr, Fe and Co too low in energy beside many of their compounds, so one that has been made can seem unstable, most of all where that element is among its competing phases.", "r²SCAN can give a metal moments that are too large, or that the real one lacks, and can choose the wrong order."], "caution": "Some of these results are doubtful; see the notes after them.", "values": {"sites": {"Hf": {"Vzz_1e21_V_per_m2": -6.45, "asymmetry": 0.2, "isotope": "177Hf", "quadrupole_coupling_size_MHz": 526, "highest_NQR_line_MHz": 112}, "Co": {"Vzz_1e21_V_per_m2": -0.87, "asymmetry": 0.0, "isotope": "59Co", "quadrupole_coupling_size_MHz": 8.79, "highest_NQR_line_MHz": 1.88}, "Al": {"Vzz_1e21_V_per_m2": -1.9, "asymmetry": 0.11, "Vzz_axis": "along c", "isotope": "27Al", "quadrupole_coupling_size_MHz": 6.74, "highest_NQR_line_MHz": 2.02}, "Si": {"Vzz_1e21_V_per_m2": -1.75, "asymmetry": 0.0}}}, "structure": {"cell": {"a": 6.585, "c": 3.829}, "sites": [["Hf", "3f", 0.3965, 0, 0], ["Co", "1a", 0, 0, 0], ["Al", "3g", 0.7616, 0, 0.5], ["Si", "2d", "1/3", "2/3", 0.5]], "relaxed_in": "r²SCAN", "starting_structure": "a calculated one from the Alexandria database"}, "ground_state": {"method": "r²SCAN", "program": "dft", "energy_above_hull_meV_per_atom": 42, "magnetic_order": "ferromagnetic"}, "notes_on_the_results": {"notes": ["By Löwdin's projections, Al's p orbital along the axis of Vzz holds 0.91 electrons, and the two across it 0.72 each on average. These counts move charge from anions to cations, so they compare only between sites with like neighbours, and to about 0.03 electron. In our tests an imbalance of under 0.2 electron followed the gradient poorly.", "At Hf, Co and Si, a coarser mesh of k-points may change the gradient by up to a quarter, or by 0.04 × 10²¹ V/m² where it is small."]}, "run_times": {"this_property": ["r²SCAN single point with electric field gradients, 2 runs (9 atoms, spin-polarised): 74 s (1,700 k-points) and 1.7 min (3,549 k-points) on 16 vCPUs (AMD EPYC).", "r²SCAN single point (9 atoms, 832 k-points, spin-polarised): 2.2 min on 4 vCPUs (AMD EPYC).", "Together these used 55 vCPU-minutes."]}}